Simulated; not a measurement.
{"formula": "P2Se5", "space_group": "P2_1/c", "property": "relaxed structure and ground state", "method": {"name": "HSEsol", "program": "dft", "in_general": "The crystal is relaxed with density functional theory in a plane-wave PAW code, using HSEsol, a hybrid of PBEsol with a quarter of exact exchange at short range, with spin. DFT starts from a learned potential's guess (PET-MAD or PET-OMat) where that lies near the starting structure, and from the starting structure too where the guess goes far. A few collinear magnetic orders are tried wherever a moment survives, and the relaxation keeps the starting symmetry unless such an order lowers it. All this is at 0 K, for perfectly ordered crystals, without zero-point energy, spin–orbit coupling, a Hubbard U or long-range dispersion forces. Here r²SCAN relaxes each crystal first and searches its magnetic orders. HSEsol then relaxes it again on a coarser k-mesh, and its energy is corrected to the usual mesh by the change that r²SCAN shows between the two. In HSE06, where we tested it, that leaves an error of about 2 meV per atom in an insulator, and up to 20 in a metal. Where both functionals give a crystal no moments and a gap of over 0.15 eV, and r²SCAN shows that the coarser mesh displaces its structure, that is corrected in the same way.", "caveats": ["HSEsol keeps HSE06's screening length, which HSE06's authors chose partly by its agreement with 13 solids' measured band gaps, and this crystal may have been among them."]}, "structure": {"cell": {"a": 6.933, "b": 20.613, "c": 5.781, "beta": 114.02}, "sites": [["P", "4e", 0.2138, 0.0475, 0.2949], ["P", "4e", 0.2203, 0.1656, 0.697], ["Se", "4e", 0.064, 0.69, 0.1561], ["Se", "4e", 0.0743, 0.6045, 0.4377], ["Se", "4e", 0.2217, 0.0568, 0.6843], ["Se", "4e", 0.5002, 0.6895, 0.8878], ["Se", "4e", 0.5001, 0.6043, 0.1661]], "relaxed_in": "HSEsol", "starting_structure": "a measured one from the Crystallography Open Database", "before_relaxation": {"space_group": "P2_1/c", "cell": {"a": 6.944, "b": 20.42, "c": 5.836, "beta": 114.15}, "sites": [["P", "4e", 0.2165, 0.0462, 0.2966], ["P", "4e", 0.2263, 0.1668, 0.6957], ["Se", "4e", 0.0584, 0.6918, 0.1571], ["Se", "4e", 0.0705, 0.6048, 0.4359], ["Se", "4e", 0.2267, 0.0569, 0.6822], ["Se", "4e", 0.495, 0.6908, 0.8925], ["Se", "4e", 0.4959, 0.6034, 0.1653]]}}, "values": {"volume_Å3_per_atom": 26.95, "density_g_per_cm3": 4.02, "formation_energy_eV_per_atom": -0.038, "band_gap_eV": 2.06, "least_direct_gap_eV": 2.06, "magnetic_order": "none"}, "measured": ["Measured at 295 K: a = 6.944 Å, b = 20.420 Å, c = 5.836 Å and β = 114.15° (Blachnik et al., Acta Crystallographica C, 1994; COD 2009739). The relaxed volume is 0.1% smaller. In the measured cell, the relaxed fractional coordinates put every atom within 0.06 Å of its measured place."], "notes_on_the_results": {"notes": ["Relaxed P₂Se₅: space group P2_1/c, 28 atoms in the primitive cell, 26.95 Å³ per atom, 4.02 g/cm³", "Neighbours: P1 and P2 have 3 Se at 2.23 to 2.25 Å. Se1, Se2, Se4 and Se5 have 1 P at 2.23 to 2.24 Å and 1 Se at 2.38 Å (P–Se–Se 102 to 103°). Se3 has 2 P at 2.24 and 2.25 Å (97° apart).", "The strongest bonds, judged by their lengths, form separate P₂Se₅ groups, and the shortest contact between those is Se–Se at 3.48 Å.", "Formation energy: −0.038 eV per atom, from black P (space group Cmce; measured enthalpies usually start from red P or else from white P, which lies higher) and trigonal Se (space group P3_121).", "Magnetism: no moments.", "r²SCAN had relaxed the crystal to 29.14 Å³ per atom.", "Band gap (HSEsol): 2.06 eV, direct, at a point near k = (0, 0, 0.45). On this structure r²SCAN's gap is 1.48 eV, and direct. Here k is in the reciprocal axes of the conventional cell."]}, "run_times": {"this_calculation": ["r²SCAN single point, 2 runs (28 atoms): 18 s (54 k-points) and 28 s (12 k-points, spin-polarised) on 16 vCPUs.", "r²SCAN single point (28 atoms, 10 k-points): 13 s on 4 vCPUs (AMD EPYC).", "r²SCAN relaxation, 2 runs (28 atoms): 33 s (12 k-points, 10 steps) and 67 s (54 k-points, 2 steps) on 16 vCPUs (AMD EPYC).", "HSEsol relaxation (28 atoms, 10 k-points, 6 steps): 15 min on 32 vCPUs (AMD EPYC).", "r²SCAN single point with band energies, 4 runs (28 atoms, 16 k-points): from 9 s (bands at 10 k-points) to 29 s (bands at 53 k-points) on 16 vCPUs (AMD EPYC), summing to 64 s.", "HSEsol single point with band energies (28 atoms, 12 k-points, bands at 5 k-points): 3.9 min on 32 vCPUs (AMD EPYC).", "Together these used 11 vCPU-hours."]}}